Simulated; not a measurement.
{"formula": "BaCaCuF7", "space_group": "P2_1/c", "property": "refractive index and optical absorption", "method": {"name": "r²SCAN by independent particles, moved to HSE06's gap, without excitons, local fields, phonons or spin–orbit coupling", "program": "dft", "known_error": "We have no test on magnets, and in our tests on 54 other crystals with direct gaps over 1.2 eV, it missed the refractive index measured below the gap by 3% on average."}, "notes": ["In a magnet one shift for all transitions is crude, and those within an ion's own shell, which colour many such crystals, are missing.", "The onsets share the error of HSE06's gap. In our tests on 44 magnetic insulators of 3d metals, HSE06 missed the measured gap, mostly an edge of absorption, by 0.7 eV on average, and was usually too wide.", "Coordinates of k are in the reciprocal axes of the conventional cell.", "The remaining notes are on the crystal's structure and ground state.", "r²SCAN can choose the wrong magnetic order, or give one to a crystal that really has none."], "caution": "The crystal's structure or ground state is in some doubt; see the notes after the results.", "values": {"refractive_index_at_long_wavelengths": 1.6, "electronic_permittivity": 2.56, "refractive_index_at_589_nm": 1.63, "refractive_index_at_589_nm_by_polarisation": {"at 18° from a": 1.61, "along b": 1.63, "at 21° from c": 1.65}, "birefringence_at_long_wavelengths": 0.034, "birefringence_at_589_nm": 0.04, "abbe_number": 24, "onset_of_direct_absorption_at_1_per_μm_eV": 3.71, "onset_above_band_gap_eV": 0.09, "onset_of_direct_absorption_at_10_per_μm_eV": 4.07, "direct_absorption_at_589_nm_per_μm": 0, "efficiency_of_an_ideal_solar_cell_0.5_μm_thick_by_direct_absorption_percent": 0.4}, "structure": {"cell": {"a": 5.482, "b": 10.864, "c": 9.375, "beta": 92.11}, "sites": [["Ba", "4e", 0.2319, 0.1527, 0.4809], ["Ca", "4e", 0.225, 0.5769, 0.3621], ["Cu", "4e", 0.3085, 0.655, 0.6974], ["F", "4e", 0.0305, 0.7321, 0.7739], ["F", "4e", 0.1124, 0.5268, 0.1438], ["F", "4e", 0.1424, 0.5214, 0.6087], ["F", "4e", 0.2294, 0.7406, 0.5275], ["F", "4e", 0.3995, 0.5562, 0.8534], ["F", "4e", 0.4134, 0.1048, 0.9055], ["F", "4e", 0.5036, 0.7126, 0.2718]], "relaxed_in": "r²SCAN", "starting_structure": "a calculated one from the Alexandria database"}, "ground_state": {"method": "r²SCAN", "program": "dft", "energy_above_hull_meV_per_atom": 16, "magnetic_order": "antiferromagnetic"}, "notes_on_the_results": {"notes": ["Every transition is moved up by 1.73 eV, which makes the least direct gap 3.69 eV, as in HSE06. The band gap in HSE06 is 3.62 eV, and without phonons nothing is absorbed between the two.", "The transition across r²SCAN's least direct gap, at a point near k = (0.25, 0.14, 0.05), is forbidden or nearly so: its Kane energy 2|p|²/m is under 0.01 eV. The first transition at that point whose mean Kane energy is 1 eV or more lies 2.75 eV higher.", "The polarisations' onsets lie close together: their spread, from where one reaches 1 per μm to where all do, is 0.01 eV.", "Up to 11 eV, the mean ε₂, smoothed by 0.1 eV, has peaks of 0.50 at 4.1 eV, 1.9 at 5.3 eV and 2.8 at 6.5 eV.", "The remaining notes are on the crystal's structure and ground state.", "Without a U, the gap in r²SCAN of a compound with moments on an open d shell can be several times too narrow."]}, "run_times": {"this_property": ["HSE06 single point with band energies (40 atoms, 16 k-points, bands at 5 k-points, spin-polarised): 2.9 min on 32 vCPUs (Intel Xeon).", "r²SCAN single point with independent-particle optics (40 atoms, 72 k-points, 335 bands, k·p interpolation between the k-points, spin-polarised): 8.1 min on 16 vCPUs (Intel Xeon).", "r²SCAN single point with independent-particle optics (40 atoms, 72 k-points, 1 k-point for the optics, 97 empty bands, spin-polarised): 4.3 min on 16 vCPUs (Intel Xeon).", "Together these used 4.8 vCPU-hours."]}}